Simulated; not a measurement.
{"formula": "HfSnTe3", "space_group": "Pnma", "property": "electric field gradients and quadrupole couplings", "method": {"name": "r²SCAN+rVV10", "program": "dft", "known_error": "In our tests on 74 crystals, 83 quadrupole couplings of various elements lay typically 10% from the measured ones, and within 25% four times in five, though small ones can be far off."}, "notes": ["The gradients are for atoms at rest. Vzz is the tensor's principal value of largest size. A coupling is the size of eQVzz/h, for the isotope's tabulated quadrupole moment Q (Stone, IAEA, INDC(NDS)-0833, 2021). A site's number counts its element's sites in the structure's order.", "Spin–orbit coupling is left out, which can move the gradients at and beside Hf, Sn and Te. In our tests it moved some heavy elements' by next to nothing, and Bi's in Bi₂Se₃ by over half.", "The remaining notes are on the crystal's structure and ground state.", "The ground state's band edges weren't searched for again with spin–orbit coupling, so its gap with that may be too wide. The ground state's two gaps alone don't show whether spin–orbit coupling has inverted the bands.", "With spin–orbit coupling a gap in r²SCAN+rVV10 is usually too narrow, unless the bands are inverted, so it needn't be nearer the real one than the gap without."], "caution": "Some of these results are doubtful; see the notes after them.", "values": {"sites": {"Hf": {"Vzz_1e21_V_per_m2": -7.84, "asymmetry": 0.29, "Vzz_axis": "at 40° to its shortest bond (to Te)", "isotope": "177Hf", "quadrupole_coupling_size_MHz": 639, "highest_NQR_line_MHz": 136}, "Sn": {"Vzz_1e21_V_per_m2": -7.75, "asymmetry": 0.63}, "Te1": {"Vzz_1e21_V_per_m2": -2.28, "asymmetry": 0.88}, "Te2": {"Vzz_1e21_V_per_m2": 19.4, "asymmetry": 0.19}, "Te3": {"Vzz_1e21_V_per_m2": -23.0, "asymmetry": 0.04}}}, "structure": {"cell": {"a": 10.365, "b": 4.081, "c": 15.514}, "sites": [["Hf", "4c", 0.1568, 0.25, 0.0483], ["Sn", "4c", 0.0562, 0.25, 0.6613], ["Te", "4c", 0.0173, 0.25, 0.8877], ["Te", "4c", 0.1706, 0.25, 0.4841], ["Te", "4c", 0.2624, 0.25, 0.2197]], "relaxed_in": "r²SCAN+rVV10", "starting_structure": "a guess, made by putting other elements into another crystal's structure, and relaxing or resizing it with learned potentials"}, "ground_state": {"method": "r²SCAN+rVV10", "program": "dft", "energy_above_hull_meV_per_atom": 21, "magnetic_order": "none"}, "notes_on_the_results": {"notes": ["Where the asymmetry is near 1, Vzz's sign and axis say little.", "The remaining notes are on the crystal's structure and ground state.", "In r²SCAN+rVV10, a gap as narrow as this crystal's is often half the real one, or less."]}, "run_times": {"this_property": ["r²SCAN+rVV10 single point with electric field gradients (20 atoms, 60 k-points): 18 s on 16 vCPUs (AMD EPYC)."]}}